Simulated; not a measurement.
{"formula": "LiInCl4", "space_group": "C2/m", "property": "refractive index and optical absorption", "method": {"name": "r²SCAN+rVV10 by independent particles, moved to HSE06's gap, without excitons, local fields, phonons or spin–orbit coupling", "program": "dft", "known_error": "In our tests on 54 crystals with direct gaps over 1.2 eV, it missed the refractive index measured below the gap by 3% on average, while Abbe numbers were about a quarter too high, and absorption near the edge was often only half the measured."}, "notes": ["Local fields would lower the index and the absorption most for light polarised perpendicular to its layers. In our tests on four layered semiconductors, that index less the one within the layers was 0.2 to 0.6 too high, so a large birefringence may be half the real one, and a small one many times too small or of the wrong sign.", "The onsets rest on HSE06's gap, which is too narrow in such halides, and leave out excitons, which lower a real edge and so take back part of that error. In our tests on five, that gap lay from 1.5 eV under the measured edge of absorption to 0.3 above it.", "The remaining notes are on the crystal's structure and ground state.", "The gap of a halide in r²SCAN+rVV10 is typically 25 to 35% too narrow, by our tests."], "caution": "The crystal's structure or ground state is in some doubt; see the notes after the results.", "values": {"refractive_index_at_long_wavelengths": 1.8, "electronic_permittivity": 3.25, "refractive_index_at_589_nm": 1.83, "refractive_index_at_589_nm_by_polarisation": {"at 6° from a": 1.81, "along b": 1.83, "nearly perpendicular to the ab plane": 1.86}, "birefringence_at_long_wavelengths": 0.054, "birefringence_at_589_nm": 0.059, "abbe_number": 37, "onset_of_direct_absorption_at_1_per_μm_eV": 4.75, "onset_above_band_gap_eV": 0.19, "onset_of_direct_absorption_at_10_per_μm_eV": 5.55, "direct_absorption_at_589_nm_per_μm": 0, "efficiency_of_an_ideal_solar_cell_0.5_μm_thick_by_direct_absorption_percent": 0.0}, "structure": {"cell": {"a": 13.342, "b": 3.727, "c": 6.327, "beta": 118.89}, "sites": [["Li", "2a", 0, 0, 0], ["In", "2d", 0, 0.5, 0.5], ["Cl", "4i", 0.1252, 0, 0.4641], ["Cl", "4i", 0.3855, 0, 0.0602]], "relaxed_in": "r²SCAN+rVV10", "starting_structure": "a calculated one from the Alexandria database"}, "ground_state": {"method": "r²SCAN+rVV10", "program": "dft", "energy_above_hull_meV_per_atom": 8, "magnetic_order": "none"}, "notes_on_the_results": {"notes": ["Every transition is moved up by 0.83 eV, which makes the least direct gap 4.57 eV, as in HSE06. That is also its band gap, to within 0.02 eV.", "The transition across r²SCAN+rVV10's least direct gap, at Γ, is weak: its Kane energy 2|p|²/m is 0.88 eV, as a mean over polarisations. The first transition at that point whose mean Kane energy is 1 eV or more lies 0.51 eV higher.", "Some polarisation reaches 1 per μm at 4.59 eV, and at 5.02 eV all of them do, a spread of 0.42 eV. The first polarisation lies at 12° from a and the last at 12° from c, 85° apart.", "Up to 12 eV, the mean ε₂, smoothed by 0.1 eV, has peaks of 1.7 at 6.6 eV and 4.4 at 9.3 eV.", "The remaining notes are on the crystal's structure and ground state.", "Learned potentials relaxed some other structures of this formula and put them higher, and DFT didn't calculate them, so one may still be lower."]}, "run_times": {"this_property": ["HSE06 single point with band energies (6 atoms, 45 k-points, bands at 8 k-points): 6 s on 16 vCPUs (AMD EPYC).", "r²SCAN+rVV10 single point with independent-particle optics (6 atoms, 135 k-points, 49 bands, k·p interpolation between the k-points): 48 s on 4 vCPUs (Intel Xeon).", "r²SCAN+rVV10 single point with independent-particle optics (6 atoms, 135 k-points, 1 k-point for the optics, 14 empty bands): 23 s on 4 vCPUs (Intel Xeon).", "Together these used 6.3 vCPU-minutes."]}}